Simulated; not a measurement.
{"formula": "ZnMnCrS4", "space_group": "Imma", "property": "surface energy and work function", "of": {"face": "(0 0 1)", "terminations": ["Cr2S4, with Zn at 1.30 Å beneath it as cut", "Zn, with 2 S at 1.11 Å beneath it as cut"]}, "method": {"name": "r²SCAN on a slab", "program": "dft", "known_error": "In our r²SCAN tests on four faces of Fe and Ni, work functions were 0.25 to 1.0 eV too low, and Fe's mean surface energy matched measurement; other magnets' are untested."}, "notes": ["The slab was started in the crystal's magnetic order, and no other was tried at the face.", "The surface stress is rough: in our test on one face of a metal, it went from 0.8 to 1.9 N/m with the mesh and the thickness.", "The moments are sizes, for each element's outermost atoms, however deep those lie. Each is within a sphere whose radius is about 0.4 of its atom's shortest bond, so a change in that bond at the face changes the value by that alone.", "The cut breaks 4.0 Cr–S (2.41 Å), 4.0 Mn–S (2.48 Å) and 4.0 Zn–S (2.33 Å) bonds per nm², for the two new faces together.", "The slab's two sides differ, so its energy and stress are their means, and any pair of numbers is in the order of the terminations.", "The slab is bare and stoichiometric. A learned potential (PET-OMat) chose its cut and starting positions, from which r²SCAN relaxed it, with its middle held. A reconstruction may have been missed, and no other thickness was tried.", "The remaining notes are on the crystal's structure and ground state.", "Without a U, r²SCAN can turn an insulating sulfide or selenide with moments into a metal, as r²SCAN did GaV₄S₈ in our tests, though most such metals had no gap in HSE06 either.", "r²SCAN can give a metal moments that are too large, or that the real one lacks, and can choose the wrong order."], "caution": "Some of these results are doubtful; see the notes after them.", "structure": {"cell": {"a": 7.066, "b": 7.106, "c": 10.128}, "sites": [["Zn", "4e", 0, 0.25, 0.6284], ["Mn", "4c", 0.25, 0.25, 0.25], ["Cr", "4a", 0, 0, 0], ["S", "8h", 0, 0.016, 0.2375], ["S", "8i", 0.2312, 0.25, 0.0054]], "relaxed_in": "r²SCAN", "starting_structure": "a calculated one from the Alexandria database", "slab": {"atoms": 42, "thickness_A": 15.2, "surface_cell": {"a": 7.07, "b": 7.11, "gamma": 90.0}}}, "values": {"mean_surface_energy_J_per_m2": 0.63, "work_function_eV": [5.49, 5.23], "mean_tensile_surface_stress_averaged_over_directions_N_per_m": 0.6, "outer_atoms_move_out_from_slab_middle_A": [{"S": {"least": -0.21, "greatest": -0.04}, "Cr": -0.31}, {"Zn": -1.22}], "moment_within_spheres_of_topmost_atoms_μB": [{"Cr": 2.69, "Mn": 3.41}, {"Cr": 2.77, "Mn": {"least": 3.71, "greatest": 4.12}}], "their_moment_within_spheres_in_the_crystal_μB": [{"Cr": 2.75, "Mn": 3.81}, {"Cr": 2.75, "Mn": 3.81}]}, "ground_state": {"method": "r²SCAN", "program": "dft", "energy_above_hull_meV_per_atom": 26, "magnetic_order": "ferromagnetic"}, "notes_on_the_results": {"notes": ["Relaxing forms new Zn–S bonds of 2.51 Å in place of severed ones.", "It moves Zn atoms by up to 1.7 Å, so the values are of a face that has rearranged, and may no longer end as it was cut.", "Another cut of this face gives 0.63 J/m², as the mean of its two sides."]}, "run_times": {"this_property": ["The learned potential PET-OMat, first guess at the structure, which DFT may not use (14 atoms): 12 s on 4 vCPUs (AMD EPYC).", "The learned potential PET-OMat, screening and relaxations of candidate slabs, 4 runs (at most 96 atoms): from 95 s (1 face) to 7.8 min (12 faces) on 16 vCPUs, summing to 17 min.", "r²SCAN relaxation in a fixed cell, 6 runs (spin-polarised, cell with vacuum): from 1.9 min (28 atoms, 36 k-points, 6 steps) to 7.8 min (56 atoms, 18 k-points, 6 steps) on 16 vCPUs, summing to 23 min.", "r²SCAN single point, 11 runs (spin-polarised): from 56 s (14 atoms, 768 k-points) to 5.2 min (28 atoms, 480 k-points) on 16 vCPUs, summing to 30 min.", "Together these used 19 vCPU-hours.", "These runs were for 6 cuts of its faces together."]}}